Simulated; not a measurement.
{"formula": "C12H17N4O6P", "space_group": "Pmn2_1", "property": "refractive index and optical absorption", "method": {"name": "r²SCAN+rVV10 by independent particles, moved to HSE06's gap, without excitons, local fields, phonons or spin–orbit coupling", "program": "dft", "known_error": "In our tests on three crystals of molecules or rare-gas atoms the refractive index was 6 to 9% too high, partly because their relaxed cells are denser than the measured ones."}, "notes": ["Local fields, which are strong in a molecule or a molecular ion, would lower the index most along its bonds, and can halve the birefringence, though they hardly changed a carbonate's.", "The onsets rest on HSE06's gap, which is too narrow in such crystals, and leave out excitons, which lower a real edge and so take back much of that error, or reverse it. In our two tests, that gap lay 0.3 and 0.4 eV above the measured edge of absorption.", "The remaining notes are on the crystal's structure and ground state.", "In a crystal of molecules, the gap in r²SCAN+rVV10 was typically 35 to 45% narrower than by G₀W₀ in our tests."], "structure": {"cell": {"a": 22.136, "b": 4.528, "c": 7.08}, "sites": [["C", "4b", 0.1152, 0.0845, 0], ["C", "4b", 0.1422, 0.7299, 0.2648], ["C", "4b", 0.1517, 0.8629, 0.0728], ["C", "4b", 0.1708, 0.0991, 0.7181], ["C", "4b", 0.1988, 0.7605, 0.9603], ["C", "4b", 0.2088, 0.879, 0.7822], ["H", "2a", 0, 0.4141, 0.2213], ["H", "2a", 0, 0.3769, 0.442], ["H", "2a", 0, 0.9918, 0.8011], ["H", "4b", 0.0667, 0.9897, 0.3207], ["H", "4b", 0.0771, 0.1822, 0.073], ["H", "4b", 0.0861, 0.7354, 0.4932], ["H", "4b", 0.0945, 0.3702, 0.7737], ["H", "4b", 0.1745, 0.2058, 0.5812], ["H", "4b", 0.2279, 0.5867, 0.0132], ["H", "4b", 0.2459, 0.7997, 0.6968], ["P", "2a", 0, 0.6801, 0.8105], ["O", "2a", 0, 0.267, 0.3245], ["O", "2a", 0, 0.5878, 0.0145], ["O", "4b", 0.0568, 0.5856, 0.7009], ["O", "4b", 0.1769, 0.5331, 0.3203], ["N", "4b", 0.0964, 0.8335, 0.3664], ["N", "4b", 0.1256, 0.194, 0.8282]], "relaxed_in": "r²SCAN+rVV10", "starting_structure": "a measured one from the Crystallography Open Database"}, "values": {"refractive_index_at_long_wavelengths": 1.72, "electronic_permittivity": 2.95, "refractive_index_at_589_nm": 1.75, "refractive_index_at_589_nm_by_polarisation": {"along a": 1.74, "along b": 1.7, "along c": 1.82}, "birefringence_at_long_wavelengths": 0.106, "birefringence_at_589_nm": 0.122, "abbe_number": 28, "onset_of_direct_absorption_at_1_per_μm_eV": 4.45, "onset_above_band_gap_eV": 0.36, "onset_of_direct_absorption_at_10_per_μm_eV": 4.72, "direct_absorption_at_589_nm_per_μm": 0, "efficiency_of_an_ideal_solar_cell_0.5_μm_thick_by_direct_absorption_percent": 0.0}, "ground_state": {"method": "r²SCAN+rVV10", "program": "dft", "energy_above_hull_meV_per_atom": 187, "magnetic_order": "none"}, "notes_on_the_results": {"notes": ["Every transition is moved up by 1.14 eV, which makes the least direct gap 4.09 eV, as in HSE06. That is also its band gap.", "The transition across r²SCAN+rVV10's least direct gap, at Γ, is weak: its Kane energy 2|p|²/m is 0.02 eV, as a mean over polarisations (0.01 along a, 0.00 along b and 0.05 along c). Several states lie at each end, and the Kane energy is summed over those at one end. The first transition at that point whose mean Kane energy is 1 eV or more lies 0.81 eV higher.", "Direct absorption that is under 1 per μm, but can still matter in a thick piece, begins at the least direct gap of 4.09 eV.", "Some polarisation reaches 1 per μm at 4.43 eV, and at 4.52 eV all of them do, a spread of 0.09 eV. By axis, it is first reached at 4.43 eV along a, 4.52 eV along b and 4.44 eV along c.", "Up to 11 eV, the mean ε₂, smoothed by 0.1 eV, has peaks of 1.2 at 5.0 eV, 3.4 at 6.0 eV, 1.7 at 7.9 eV and 1.5 at 10.3 eV."]}, "run_times": {"this_property": ["HSE06 single point with band energies (80 atoms, 18 k-points, bands at 6 k-points): 62 s on 32 vCPUs (Intel Xeon).", "r²SCAN+rVV10 single point with independent-particle optics (80 atoms, 24 k-points, 12-point k-mesh for the optics, 307 bands, k·p interpolation between the k-points): 49 s on 16 vCPUs (AMD EPYC).", "r²SCAN+rVV10 single point with independent-particle optics (80 atoms, 24 k-points, 1 k-point for the optics, 108 empty bands): 31 s on 16 vCPUs (AMD EPYC).", "Together these used 54 vCPU-minutes."]}}